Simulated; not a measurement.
{"formula": "CdAmTiSbO7", "space_group": "Imma", "property": "relaxed structure and formation energy", "method": {"name": "r²SCAN", "program": "dft", "known_error": "On compounds of Pa to Cm in our tests, with or without rVV10, it missed over 50 measured formation enthalpies by 0.07 to 0.08 eV per atom and 147 volumes by 2.2% on average."}, "notes": ["DFT took every step of the relaxation. No distortion of lower symmetry was looked for, except any that an order of spins or orbitals brings, so the crystal may be unstable against one.", "The values with spin–orbit coupling rest on a further run, with no atom moved and the spins started along c. All the others leave it out. With Pa to Cm we haven't tested the coupling's effect on the formation energy against measurement, and it can differ much between functionals and between programs.", "The hull is built from a list of measured and predicted phases of these elements, in the same method. Most of those were relaxed by a learned potential and then loosely by DFT, which in a few left the potential's cell as it was.", "In our tests the cohesive energies of 22 transition metals missed by 0.4 eV per atom on average, and a compound carries its elements' errors in proportion.", "In our tests the cohesive energies of Th to Cm missed by up to 1 eV per atom.", "The density takes Am's mass number as 243.", "A label such as O1 counts that element's sites, in the structure's order.", "Nearly all the compounds of Am from which the hull is built are copies of like elements' compounds, so a missing competing phase is likelier than usual.", "A partly filled 5f shell has several states in r²SCAN, and a calculation can end in one that is up to 0.1 eV per atom above the lowest, with another gap and another ranking of the magnetic orders. In our tests against measurement, r²SCAN bound trivalent americium too weakly, by about 0.8 eV for each Am atom, and tetravalent by 0.4. So it can make americium divalent where it really isn't.", "The moments on americium are the spins alone, without the orbital moment. In trivalent americium, the usual kind, the orbital moment cancels the spin, so americium may really have no moment.", "Americium has no stable isotope, so this crystal is radioactive.", "r²SCAN can choose the wrong magnetic order, or give one to a crystal that really has none."], "caution": "Some of these results are doubtful; see the notes after them.", "structure": {"cell": {"a": 7.22, "b": 7.392, "c": 10.224}, "sites": [["Cd", "4c", 0.25, 0.25, 0.25], ["Am", "4a", 0, 0, 0], ["Ti", "4d", 0.25, 0.25, 0.75], ["Sb", "4b", 0, 0, 0.5], ["O", "4e", 0, 0.25, 0.1296], ["O", "4e", 0, 0.25, 0.423], ["O", "4e", 0, 0.25, 0.8237], ["O", "16j", 0.1998, 0.056, 0.6237]], "relaxed_in": "r²SCAN", "before_relaxation": {"source": "a guess, made by putting other elements into another crystal's structure, with its cell estimated from like compounds, by learned potentials and a fit to DFT's volumes", "space_group": "Imma", "cell": {"a": 7.18, "b": 7.43, "c": 10.2}, "sites": [["Cd", "4c", 0.25, 0.25, 0.25], ["Am", "4a", 0, 0, 0], ["Ti", "4d", 0.25, 0.25, 0.75], ["Sb", "4b", 0, 0, 0.5], ["O", "4e", 0, 0.25, 0.1315], ["O", "4e", 0, 0.25, 0.423], ["O", "4e", 0, 0.25, 0.823], ["O", "16j", 0.2017, 0.0583, 0.6227]]}}, "values": {"formation_energy_eV_per_atom": -2.486, "energy_above_hull_meV_per_atom": 0, "cohesive_energy_eV_per_atom": 5.26, "band_gap_eV": 0.6, "gap_is_direct": false, "least_direct_gap_eV": 0.7, "density_g_per_cm3": 7.75, "volume_Å3_per_atom": 12.4, "magnetic_order": "ferromagnetic", "kind_of_order_is_decided_in_this_method": false, "net_moment_μB_per_formula_unit": 6.0, "formation_energy_with_spin_orbit_eV_per_atom": -2.491, "band_gap_with_spin_orbit_eV": 0.5, "dimensions_of_bonding": 3, "is_polar": false, "nearest_neighbours_Å": {"Sb–O": 1.96, "Ti–O": 1.96, "Cd–O": 2.18, "Am–O": 2.27}, "neighbours": {"Cd": "8 O (2 at 2.18, 2 at 2.53 and 4 at 2.63 Å, the nearest two 180° apart)", "Am": "8 O (2 at 2.27, 4 at 2.54 and 2 at 2.58 Å)", "Ti": "6 O at 1.96 Å [TiO₆ octahedron, angles 85 to 95°]", "Sb": "6 O (4 at 1.96 and 2 at 2.01 Å) [SbO₆ octahedron, angles 85 to 95°]", "O1": "2 Cd at 2.18 Å and 2 Am at 2.27 Å", "O2": "2 Sb at 2.01 Å (134° apart) and 2 Cd at 2.53 Å", "O3": "2 Ti at 1.96 Å (135° apart) and 2 Am at 2.58 Å", "O4": "1 Ti at 1.96 Å, 1 Sb at 1.96 Å (Ti–O–Sb 136°), 1 Am at 2.54 Å and 1 Cd at 2.63 Å"}, "shortest_distances_of_other_pairs_Å": {"Cd–Cd": 3.61, "Am–Sb": 3.61, "Ti–Ti": 3.61, "Cd–Am": 3.63, "Cd–Sb": 3.63, "Am–Ti": 3.63, "Ti–Sb": 3.63, "Cd–Ti": 3.7, "Am–Am": 3.7, "Sb–Sb": 3.7}, "lowest_mixture_of_other_formulas": [{"formula": "Am2Ti2O7", "space_group": "Fd-3m", "share_of_atoms": 0.5, "formation_energy_eV_per_atom": -3.368, "structure_is_by_analogy": true}, {"formula": "Cd2Sb2O7", "space_group": "Fd-3m", "share_of_atoms": 0.5, "formation_energy_eV_per_atom": -1.547, "structure_is_from": "the Materials Project"}], "energy_above_that_mixture_meV_per_atom": -28}, "notes_on_the_results": {"notes": ["Through its 8 O, Cd shares edges with 2 Cd, 4 Am, 2 Ti and 4 Sb. Through its 8 O, Am shares edges with 4 Cd, 2 Am, 4 Ti and 2 Sb. Through its 6 O, Ti shares edges with 2 Cd and 4 Am, and corners with 2 Ti (Ti–O–Ti 135°) and 4 Sb. Through its 6 O, Sb shares edges with 4 Cd and 2 Am, and corners with 4 Ti and 2 Sb (Sb–O–Sb 134°).", "The formation energy is relative to hcp Cd, distorted double hcp Am (antiferromagnetic in r²SCAN, unlike the real metal), ω-Ti (lower in r²SCAN than its usual form), rhombohedral Sb and O₂ molecules.", "Another structure of this formula, one built by analogy with a form of NdCdTiSbO₇, in space group P4_122, is level with the crystal, and has nearly the same volume.", "The relaxed crystal is itself among the listed phases, one built by analogy with a form of NdCdTiSbO₇.", "The magnetic order is undecided, since the lowest states are too close to rank with confidence.", "The gap depends on the order: in r²SCAN and on the same k-points, another state, with opposed spins and no net moment, has a gap that is 0.07 eV wider.", "The band gap is indirect, from a point near k = (0.56, 0, 0) to a point near k = (0, 0.44, 0). Both edges of the gap belong to the majority spin. The least direct gap within one spin lies at the zone-boundary point k = (0.5, 0, 0.5). r²SCAN puts the filled 5f levels of americium too high and the empty ones too low, so the real gap may be much wider than r²SCAN's, as it was by 1.5 to 2 eV in our tests of three dioxides. Here k is in the reciprocal axes of the conventional cell.", "Spin–orbit coupling changes the gap by at most a third, and on average narrows the direct gaps by under a third of the least one, so the bands are taken not to be inverted by it."]}, "run_times": {"relaxation_and_ground_state": ["r²SCAN single point, 3 runs (22 atoms, spin-polarised): from 73 s (4×4×4 k-mesh, light settings) to 87 s (72 k-points, light settings) on 4 vCPUs (Intel Xeon), summing to 4.1 min.", "r²SCAN single point, 13 runs (spin-polarised): from 16 s (44 atoms, 36 k-points, light settings) to 2.1 min (44 atoms, 96 k-points) on 16 vCPUs, summing to 13 min.", "r²SCAN relaxation (22 atoms, 4×4×4 k-mesh, spin-polarised, 7 steps): 99 s on 16 vCPUs (Intel Xeon).", "r²SCAN single point with band energies, 3 runs (22 atoms, spin-polarised): from 41 s (48 k-points, bands at 16 k-points) to 1.7 min (192 k-points, bands at 96 k-points) on 16 vCPUs (Intel Xeon), summing to 3.3 min.", "r²SCAN+SOC single point with band energies, 2 runs (22 atoms, 48 k-points): 2.5 min (bands at 16 k-points) and 5.0 min (with a search for the band edges over many further k-points) on 16 vCPUs.", "Together these used 7.0 vCPU-hours."]}}